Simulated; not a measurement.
{"title": "The resistivity that dilute P adds to Ta", "method": "Plane-wave PAW DFT in our DFT code, at 570 eV with a Fermi–Dirac smearing of 0.1 eV. In a small cell of 64 sites, r²SCAN relaxed each defect from one or more shaken starts with no symmetry, and the lowest end was searched for lower electronic and magnetic states in each functional but LAK, which is run without spin, and only where r²SCAN finds no moment. A moment that gains under 0.01 eV is dropped. That form, and up to two within 0.2 eV of it, were then relaxed with their symmetry held in a large cell of 216 sites at the crystal's own lattice, which chose between them. The resistivity is that of a lone defect in the infinite metal, to all orders in the large cell's self-consistent potential (on 3×3×3 k-points), and is averaged over its equivalent sites and orientations. One at.% is one defect for each 100 of the crystal's atoms. PBEsol, RPBE and LAK take the same structure, scaled to their own volume of the crystal. It's the cold, dilute limit, with no phonons, clusters or Kondo effect, and with no spin–orbit coupling unless that is named.", "our tests": "In our r²SCAN tests on about ten symmetric defects in six good metals, a denser mesh or a smearing of 0.04 eV changed the resistivity by at most 2%, and a cell of half the size by at most 4% (or 5% for one very weak scatterer). On 28 impurities' places, about twice as many fresh starts of the same kinds found nothing lower by more than about 0.01 eV, but other kinds of start often did. The functionals' spread is no bound on the error. Every guest between the sites also had a separate search, which began with it in a host atom's place. That found a lower form for about one in twelve, all in compounds, and their records give that form or tell of it. About half of all the guests between the sites also had a wider search in VASP, which led to a form lower than ours for about 4% of them, so some of the rest probably have one too. Where H, B, C, N, O, F, P, S, Cl or Ar stands for a host atom, it was also searched from farther off that site. That found a lower form or pair at about one site in five, as their records say. Other guests had that search only in a few roomy hosts. About 600 of the searched sites also had a wider search in VASP, which led to a still lower form or pair at about 4% of them, so some of the rest probably have one too.", "lab check": "This method passed its lab check on elemental metals. The main method differed from the measured residual resistivities of 67 solutes and vacancies, in 12 elemental metals, by 30% on average, where our limit for passing is 35%. The 6 vacancies were off by a factor of 1.6 on average (5 too high), and the 12 solutes in cobalt by a factor of 1.6 on average (11 too low). The worst was a magnetic solute, too low by a factor of 4.9 in r²SCAN, but within a quarter in three other functionals. The main method differed from 6 less certain values, among them Ru's only two, by a factor of 2.3 on average. We found no measurement for Rh, Ir or a compound.", "host": {"formula": "Ta", "structure": "bcc", "space group": "Im-3m (229)", "a, b and c in r²SCAN, Å": [3.305, 3.305, 3.305]}, "defects": [{"defect": "P between the sites", "the added resistivity in the dilute limit, in µΩ·cm per at.%, as a mean over directions": {"r²SCAN": 8.8, "PBEsol": 8.1, "RPBE": 8.62, "LAK": 9.89}, "the methods' range, as % of their mean": 20, "that resistivity from the small cell, in r²SCAN": {"relaxed": 9.16, "relaxed, with spin–orbit coupling": 9.45}, "the relaxed defect, in r²SCAN": {"nearest atoms' distances from it, Å (and those of their sites in the perfect crystal)": ["2 Ta at 2.27 (1.65)", "4 Ta at 2.42 (2.34)"], "largest move of a host atom, Å": 0.61, "swelling of the crystal at a fixed number of sites, Å³, from the stress": 20.4, "Bader charge, e": -1.76}, "search": {"starts": 4, "of which ended in this form": 4}}, {"defect": "P on the Ta site", "the added resistivity in the dilute limit, in µΩ·cm per at.%, as a mean over directions": {"r²SCAN": 5.69, "PBEsol": 5.4, "RPBE": 5.77, "LAK": 6.32}, "the methods' range, as % of their mean": 16, "that resistivity from the small cell, in r²SCAN": {"relaxed": 5.62, "with the host's atoms left on their sites": 5.79, "relaxed, with spin–orbit coupling": 5.63}, "the relaxed defect, in r²SCAN": {"nearest atoms' distances from it, Å (and those of their sites in the perfect crystal)": ["8 Ta at 2.82 (2.86)", "6 Ta at 3.32 (3.31)"], "largest move of a host atom, Å": 0.04, "swelling of the crystal at a fixed number of sites, Å³, from the stress": -5.7, "Bader charge, e": -1.37}, "search": {"starts": 2, "of which ended in this form": 2}}], "where it sits": {"about": "Each place's energy over the lowest one's, in eV, with any host atom that it replaces returned to the crystal. Vibrations are left out, and this doesn't say how much dissolves.", "between the sites": {"r²SCAN": 0.59, "PBEsol": 0.88, "RPBE": 0.5}, "on the Ta site": {"r²SCAN": 0.0, "PBEsol": 0.0, "RPBE": 0.0}}, "series": ["The resistivity of P between the sites in conductors for wiring", "The resistivity of foreign atoms between the sites of Ta", "The resistivity of P in place of an atom in conductors for wiring", "The resistivity of foreign atoms on the Ta site of Ta"], "structures, in r²SCAN": {"crystal": {"primitive vectors, Å": [[-1.6527, 1.6527, 1.6527], [1.6527, -1.6527, 1.6527], [1.6527, 1.6527, -1.6527]], "atoms, Å": ["Ta 0 0 0"], "supercell, in primitive vectors": [[6, 0, 0], [0, 6, 0], [0, 0, 6]]}, "P between the sites": {"place in the crystal, Å": [1.653, 0.0, 0.0], "nearest atoms, from there": ["P 0 0 0", "Ta -2.266 0 0", "Ta 2.266 0 0", "Ta 0 1.709 -1.709", "Ta 0 -1.709 1.709", "Ta 0 1.709 1.709", "Ta 0 -1.709 -1.709", "Ta -1.684 3.307 0", "Ta -1.684 0 3.307", "Ta 1.684 3.307 0", "Ta 1.684 0 3.307", "Ta 1.684 0 -3.307", "Ta -1.684 -3.307 0", "Ta 1.684 -3.307 0", "Ta -1.684 0 -3.307", "Ta -3.426 -1.727 1.727", "Ta 3.426 1.727 -1.727", "Ta 3.426 -1.727 1.727", "Ta -3.426 1.727 -1.727", "Ta -3.426 1.727 1.727", "Ta 3.426 1.727 1.727", "Ta 3.426 -1.727 -1.727", "Ta -3.426 -1.727 -1.727"]}, "P on the Ta site": {"place in the crystal, Å": [0.0, 0.0, 0.0], "nearest atoms, from there": ["P 0 0 0", "Ta 1.631 1.631 -1.631", "Ta -1.631 -1.631 1.631", "Ta 1.631 -1.631 1.631", "Ta -1.631 1.631 -1.631", "Ta -1.631 1.631 1.631", "Ta 1.631 1.631 1.631", "Ta 1.631 -1.631 -1.631", "Ta -1.631 -1.631 -1.631", "Ta 3.318 0 0", "Ta -3.318 0 0", "Ta 0 3.318 0", "Ta 0 0 3.318", "Ta 0 -3.318 0", "Ta 0 0 -3.318", "Ta 0 -3.292 3.292", "Ta 0 3.292 -3.292", "Ta -3.292 0 3.292", "Ta 3.292 3.292 0", "Ta 3.292 0 3.292", "Ta -3.292 3.292 0", "Ta 0 3.292 3.292", "Ta 0 -3.292 -3.292", "Ta 3.292 0 -3.292", "Ta 3.292 -3.292 0", "Ta -3.292 0 -3.292", "Ta -3.292 -3.292 0"]}}, "run_times": ["r²SCAN relaxation of the perfect crystal in our DFT code (1 atoms): 8 s on 8 vCPUs (AMD EPYC).", "r²SCAN relaxations from several starts, without symmetry, in our DFT code, 2 runs (64 to 65 atoms): 3,299 to 3,786 s each on 16 vCPUs (AMD EPYC 9755).", "r²SCAN search for lower electronic states in our DFT code, in which at least one calculation stopped for want of memory: 1,170 s on 16 vCPUs (AMD EPYC).", "r²SCAN search for lower electronic states in our DFT code (65 atoms): 82 s on one H100.", "PBEsol stresses of the perfect crystal, for its volume, in our DFT code (1 atoms): 8 s on 8 vCPUs (AMD EPYC).", "PBEsol search for lower electronic states in our DFT code, in which at least one calculation stopped for want of memory: 1,458 s on 16 vCPUs (Intel Xeon).", "PBEsol search for lower electronic states in our DFT code (65 atoms): 42 s on one H100.", "RPBE stresses of the perfect crystal, for its volume, in our DFT code (1 atoms): 8 s on 8 vCPUs (AMD EPYC).", "RPBE search for lower electronic states in our DFT code, 2 runs (64 to 65 atoms): 424 to 1,049 s each on 16 vCPUs (AMD EPYC, Intel Xeon Platinum 8259CL).", "r²SCAN relaxation in our DFT code, in which at least one calculation stopped for want of memory: 701 s on 16 vCPUs (Intel Xeon).", "r²SCAN relaxation in our DFT code (217 atoms): 25 s on one H100.", "r²SCAN residual resistivity in our DFT code, in which at least one calculation stopped for want of memory, 2 runs: 533 to 908 s each on 16 vCPUs (AMD EPYC, AMD EPYC 9755).", "r²SCAN residual resistivity in our DFT code, 2 runs (216 to 217 atoms): 33 to 39 s each on one H100.", "PBEsol residual resistivity in our DFT code, in which at least one calculation stopped for want of memory, 2 runs: 608 to 1,428 s each on 16 vCPUs (AMD EPYC 9755, Intel Xeon 6975P-C).", "PBEsol residual resistivity in our DFT code, 2 runs (216 to 217 atoms): 29 to 30 s each on one H100.", "RPBE residual resistivity in our DFT code, in which at least one calculation stopped for want of memory, 2 runs: 546 to 1,653 s each on 16 vCPUs (Intel Xeon 6975P-C, Intel Xeon Platinum 8259CL).", "RPBE residual resistivity in our DFT code, 2 runs (216 to 217 atoms): 27 to 36 s each on one H100.", "LAK stresses of the perfect crystal, for its volume, in our DFT code (1 atoms): 8 s on 8 vCPUs (AMD EPYC).", "LAK residual resistivity in our DFT code, in which at least one calculation stopped for want of memory, 2 runs: 481 to 764 s each on 16 vCPUs (Intel Xeon 6975P-C).", "LAK residual resistivity in our DFT code, 2 runs (216 to 217 atoms): 34 to 37 s each on one H100.", "r²SCAN residual resistivity in our DFT code, 3 runs (64 to 65 atoms): 173 to 229 s each on 16 vCPUs (AMD EPYC, AMD EPYC 9755).", "r²SCAN+SOC residual resistivity in our DFT code, in which at least one calculation stopped for want of memory, 2 runs: 252 to 767 s each on 16 vCPUs (AMD EPYC, Intel Xeon 6975P-C).", "r²SCAN+SOC residual resistivity in our DFT code, 2 runs (64 to 65 atoms): 28 to 38 s each on one H100.", "r²SCAN single point on the perfect supercell in our DFT code, 2 runs (64 to 216 atoms): 75 to 133 s each on 16 vCPUs (AMD EPYC, Intel Xeon).", "PBEsol single point on the perfect supercell in our DFT code (216 atoms): 105 s on 16 vCPUs (AMD EPYC).", "RPBE single point on the perfect supercell in our DFT code (216 atoms): 124 s on 16 vCPUs (AMD EPYC).", "r²SCAN stresses of the perfect crystal, for its volume, in our DFT code (1 atoms): 9 s on 8 vCPUs (AMD EPYC).", "r²SCAN search for lower electronic states in our DFT code (64 atoms): 2,548 s on 16 vCPUs (Intel Xeon).", "PBEsol search for lower electronic states in our DFT code (64 atoms): 318 s on 16 vCPUs (AMD EPYC).", "r²SCAN relaxation in our DFT code (216 atoms): 408 s on 16 vCPUs (Intel Xeon 6975P-C)."]}